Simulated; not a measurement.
{"material": "Cmcm SrSn(111) on Fd-3m NdPt₂(110)", "family": "joints between two conductors", "design": {"substrate": "NdPt2", "film": "SrSn", "fit": 1}, "method": "One abrupt interface between two stoichiometric slabs in vacuum, at 0 K, with the film strained to the substrate. Indices are on the axes of each space group's standard setting. Each crystal was relaxed beforehand in r²SCAN+rVV10 in VASP. The learned potential PET-MAD ranked its faces and endings, and with D3 chose the arrangement, and but for magnetic metals and some other magnets set the film's thinning and inner displacements and each slab's far face, which DFT holds as they are. r²SCAN+rVV10 in our DFT code (PAW, 480 eV, dipole correction) relaxed up to 6 Å on each side of the interface, and the same atoms of each slab alone, for up to three pairs of endings. The values are those of the pair with the highest work of separation less the cost of its two cuts, which is the potential's less what the bare slabs gain in DFT.", "check_against_measurements": {"summary": "The works were compared with published values for 30 pairs. The 6 pairs of solid elements, whose values rest on estimated surface energies, were 0.27 J/m² off (root mean square), but the 24 of a metal on a carbide, nitride or boride, mostly measured as liquid drops and then raised by 28% (the median by which the solid metals' calculated surface energies exceed their liquids' measured surface tensions), were 1.3 J/m² too high on average, and their differences hardly beat predicting none (1.15 against 1.26 J/m²). The work functions of 41 faces, nearly all of elements, were 0.31 eV off, and 0.11 eV too low on average. Works between other compounds, and the distance, are unchecked. About a fifth of the library was added after this comparison: most of its magnets, ordered alloys and semimetals, every crystal of over 24 atoms, and those with Pr, Nd or a noble gas.", "properties": {"work of separation": {"bar": "missed, with an error in a change of 1.18 J/m², against a bar of 0.45 and 1.44 for predicting no change", "least_change_taken_as_resolved": "1.45 J/m²"}, "contact potential": {"bar": "missed, with an error in a change of 0.41 eV, against a bar of 0.30 and 0.82 for predicting no change", "least_change_taken_as_resolved": "0.45 eV"}}}, "warnings": ["The 4f electrons of Nd are held in the core, as for a trivalent atom, by pslibrary's PAW files with an added f projector that was set by agreement with VASP.", "Nothing tests how far the two crystals would react in time, or whether this interface could be grown. Other faces, endings or oxygen contents can give very different values."], "caution": "Some of these results are doubtful; see the notes after them.", "substrate": {"formula": "NdPt2", "space_group": "Fd-3m", "lattice_lengths_A": [7.74, 7.74, 7.74], "face": "(110)", "cells_in_the_ending": 1, "outer_planes_before_relaxing": "Pt₂, Nd₂Pt₂ at 1.4 Å, Pt₂ at 2.7 Å", "on_the_relaxed_bare_face": "each element's outermost atom lies at a depth of 0.0 Å for Nd and 0.2 Å for Pt", "bare_work_function_eV": 3.64}, "film": {"formula": "SrSn", "space_group": "Cmcm", "lattice_lengths_A": [5.071, 12.067, 4.5], "face": "(111)", "cells_in_the_ending": 1, "outer_planes_before_relaxing": "SrSn, SrSn at 1.0 Å", "on_the_relaxed_bare_face": "each element's outermost atom lies at a depth of 0.0 Å for Sn and 0.1 Å for Sr", "note": "The lattice lengths are the unstrained crystal's, and the bare levels the strained film's.", "bare_work_function_eV": 3.44}, "fit": "2 cells of SrSn(111) on 2 of NdPt₂(110), with [11-2] along [001], in 84.7 Å² and 92 atoms; the film is strained by +3.0% and −3.1% in the plane and +0.0% along its normal", "values": {"work_of_separation_J_per_m2": 2.21, "shortest_distance_across_A": 2.59, "contact_potential_eV": -0.2}, "standard_errors": {}, "definitions": {"work_of_separation_J_per_m2": "The energy to part the interface into two relaxed slabs, with the film still strained.", "shortest_distance_across_A": "The shortest distance between an atom of the substrate and one of the film.", "contact_potential_eV": "The film's work function less the substrate's, on the bare faces that join."}, "search": ["the learned potential PET-MAD, with D3's dispersion, relaxed 32 placings of 3 pairs of endings, and has a work of separation of 2.08 J/m² for this one", "NdPt₂ ends, before relaxing and in one cell of its face, in Pt₂, Nd₂Pt₂ at 1.4 Å, Pt₂ at 2.7 Å", "SrSn ends, before relaxing and in one cell of its face, in SrSn, SrSn at 1.0 Å", "the potential has no spin, and was given La in place of Nd"], "other_endings": ["in the same DFT with NdPt₂ ending in Pt, Nd₂Pt₂ at 1.4 Å, Pt₂ at 2.7 Å (the cut goes through a plane of Pt₂, and leaves it partly filled, with Pt), which ranks 0.47 J/m² behind: contact potential −0.53 eV and work of separation 1.68 J/m², with a bare work function of 3.97 eV for NdPt₂ and Sn–Pt nearest across (its joined cell's furthest atom, of Nd, moved 0.58 Å)", "in the same DFT with NdPt₂ ending in Nd₂Pt₂, Pt₂ at 1.4 Å, Nd₂Pt₂ at 2.7 Å, which ranks 0.85 J/m² behind: contact potential +0.38 eV and work of separation 1.39 J/m², with a bare work function of 3.07 eV for NdPt₂ and Sn–Pt nearest across (its joined cell's furthest atom, of Sn, moved 1.74 Å; less sure, for a rearranged joined cell and the start of a reaction or of mixing)"], "bonding": "shortest distance across 2.59 Å (Sn–Pt, the film's atom first); contacts within 1.17 times their covalent radii and 0.7 Å of both atoms' shortest: Sn–Pt 5.9 per nm² at 2.59–3.12 Å, Sr–Pt 10.6 per nm² at 3.00–3.67 Å, Sn–Nd 1.2 per nm² at 3.27 Å, Sr–Nd 1.2 per nm² at 3.76 Å", "structure": {"cell_A": [[0.0, 7.74, 0.0], [-10.946, 0.0, 0.0], [0.0, 0.0, 38.4]], "symbols": "Nd Nd Pt Pt Pt Pt Nd Nd Pt Pt Pt Pt Nd Nd Pt Pt Pt Pt Nd Nd Pt Pt Pt Pt Nd Nd Pt Pt Pt Pt Nd Nd Pt Pt Pt Pt Nd Nd Pt Pt Pt Pt Nd Nd Pt Pt Pt Pt Nd Nd Pt Pt Pt Pt Nd Nd Pt Pt Pt Pt Sn Sr Sr Sn Sn Sr Sr Sn Sn Sr Sr Sn Sn Sr Sr Sn Sn Sr Sr Sn Sn Sr Sr Sn Sn Sr Sr Sn Sn Sr Sr Sn", "substrate_atoms": 60, "positions_from_the_learned_potential_A": [[-5.47, 6.03, 6.73], [-2.74, 3.66, 6.75], [-1.36, 0.97, 7.28], [-4.1, 0.97, 7.28], [-2.73, 6.48, 7.93], [-5.47, 3.2, 7.93], [-2.73, 2.0, 9.74], [-5.47, 7.67, 9.75], [-4.1, 4.83, 9.61], [-1.36, 4.84, 9.61], [-5.47, 2.92, 11.03], [-2.73, 6.75, 11.04], [-5.47, 5.8, 12.44], [-2.74, 3.87, 12.44], [-1.37, 0.97, 12.44], [-4.1, 0.97, 12.44], [-2.74, 6.77, 13.8], [-5.47, 2.9, 13.8], [-2.74, 2.0, 15.26], [-5.49, 0.02, 15.2], [-4.11, 4.83, 15.19], [-1.37, 4.85, 15.2], [-5.48, 2.94, 16.61], [-2.76, 6.76, 16.52], [-5.51, 5.9, 18.0], [-2.73, 3.63, 18.35], [-1.36, 0.89, 17.88], [-4.11, 0.94, 17.94], [-2.62, 6.52, 19.2], [-5.4, 3.17, 19.39], [-10.94, 6.03, 6.73], [-8.21, 3.66, 6.75], [-6.84, 0.97, 7.28], [-9.58, 0.97, 7.28], [-8.21, 6.48, 7.93], [-10.95, 3.2, 7.93], [-8.2, 2.0, 9.74], [-10.94, 7.67, 9.75], [-9.57, 4.83, 9.61], [-6.83, 4.84, 9.61], [-10.94, 2.92, 11.03], [-8.21, 6.75, 11.04], [0.0, 5.8, 12.44], [-8.21, 3.87, 12.44], [-6.84, 0.97, 12.44], [-9.58, 0.97, 12.44], [-8.21, 6.77, 13.8], [0.0, 2.9, 13.8], [-8.24, 2.01, 15.25], [-10.93, 7.69, 15.21], [-9.58, 4.84, 15.23], [-6.84, 4.82, 15.18], [-0.05, 2.93, 16.56], [-8.16, 6.7, 16.61], [-10.89, 5.87, 18.17], [-8.18, 3.71, 18.3], [-6.82, 0.97, 17.94], [-9.56, 0.94, 17.82], [-8.28, 6.63, 19.36], [-0.01, 2.88, 19.24], [-3.71, 6.98, 31.67], [-1.39, 4.55, 31.52], [-0.48, 0.62, 30.84], [-3.68, 1.95, 30.71], [-0.18, 5.68, 28.49], [-3.37, 7.05, 28.27], [-2.39, 3.1, 27.58], [-0.11, 0.63, 27.38], [-2.07, 0.36, 25.12], [-10.65, 5.7, 25.08], [-4.3, 5.57, 24.36], [-1.94, 3.09, 24.24], [-9.42, 6.95, 21.79], [-1.59, 0.77, 21.21], [-6.18, 0.52, 20.99], [-4.21, 5.48, 20.99], [-9.19, 3.11, 31.67], [-6.86, 0.68, 31.52], [-5.96, 4.49, 30.84], [-9.15, 5.82, 30.71], [-5.65, 1.81, 28.49], [-8.85, 3.18, 28.27], [-7.87, 6.97, 27.58], [-5.58, 4.5, 27.38], [-7.58, 4.29, 25.24], [-5.25, 1.79, 25.05], [-9.77, 1.71, 24.38], [-7.45, 7.02, 24.14], [-4.05, 2.85, 22.06], [-7.16, 4.45, 21.83], [-0.9, 4.61, 21.53], [-9.3, 2.05, 21.09]], "relaxed_positions_A": [[-5.47, 6.03, 6.73], [-2.74, 3.66, 6.75], [-1.36, 0.97, 7.28], [-4.1, 0.97, 7.28], [-2.73, 6.48, 7.93], [-5.47, 3.2, 7.93], [-2.73, 2.0, 9.74], [-5.47, 7.67, 9.75], [-4.1, 4.83, 9.61], [-1.36, 4.84, 9.61], [-5.47, 2.92, 11.03], [-2.73, 6.75, 11.04], [-5.47, 5.8, 12.44], [-2.74, 3.87, 12.44], [-1.37, 0.97, 12.44], [-4.1, 0.97, 12.44], [-2.74, 6.77, 13.8], [-5.47, 2.9, 13.8], [-2.72, 1.98, 15.21], [-5.48, 0.03, 15.15], [-4.11, 4.83, 15.14], [-1.37, 4.87, 15.15], [-5.47, 2.92, 16.55], [-2.77, 6.77, 16.47], [-5.51, 5.85, 17.88], [-2.73, 3.64, 18.23], [-1.35, 0.87, 17.79], [-4.11, 0.93, 17.88], [-2.59, 6.52, 19.1], [-5.43, 3.13, 19.29], [-10.94, 6.03, 6.73], [-8.21, 3.66, 6.75], [-6.84, 0.97, 7.28], [-9.58, 0.97, 7.28], [-8.21, 6.48, 7.93], [-10.95, 3.2, 7.93], [-8.2, 2.0, 9.74], [-10.94, 7.67, 9.75], [-9.57, 4.83, 9.61], [-6.83, 4.84, 9.61], [-10.94, 2.92, 11.03], [-8.21, 6.75, 11.04], [0.0, 5.8, 12.44], [-8.21, 3.87, 12.44], [-6.84, 0.97, 12.44], [-9.58, 0.97, 12.44], [-8.21, 6.77, 13.8], [0.0, 2.9, 13.8], [-8.24, 1.99, 15.19], [-10.93, 7.72, 15.14], [-9.57, 4.83, 15.18], [-6.84, 4.81, 15.13], [-0.08, 2.94, 16.51], [-8.14, 6.69, 16.55], [-10.89, 5.84, 17.97], [-8.2, 3.68, 18.2], [-6.82, 0.94, 17.83], [-9.55, 0.93, 17.71], [-8.32, 6.64, 19.27], [0.01, 2.85, 19.14], [-3.71, 7.01, 31.59], [-1.38, 4.59, 31.45], [-0.48, 0.66, 30.77], [-3.67, 1.98, 30.63], [-0.17, 5.71, 28.41], [-3.37, 7.08, 28.2], [-2.39, 3.14, 27.5], [-0.1, 0.66, 27.3], [-2.06, 0.4, 25.07], [-10.63, 5.73, 24.95], [-4.29, 5.62, 24.25], [-1.98, 3.14, 24.14], [-9.4, 6.97, 21.75], [-1.55, 0.77, 21.11], [-6.21, 0.55, 20.87], [-4.2, 5.53, 20.86], [-9.18, 3.14, 31.59], [-6.86, 0.72, 31.45], [-5.95, 4.53, 30.77], [-9.14, 5.85, 30.63], [-5.64, 1.84, 28.41], [-8.84, 3.21, 28.2], [-7.86, 7.01, 27.5], [-5.57, 4.53, 27.3], [-7.54, 4.33, 25.15], [-5.22, 1.84, 24.94], [-9.76, 1.77, 24.31], [-7.43, 7.07, 24.06], [-4.01, 2.87, 21.85], [-7.16, 4.48, 21.72], [-0.86, 4.62, 21.39], [-9.31, 2.11, 21.04]], "largest_force_eV_per_A": 0.025}, "notes_on_the_results": {"warnings": ["Alone, the slab of NdPt₂ has rearranged, moving an atom of Nd by 1.5 Å. Its bare levels are that slab's, and the work is measured against it."]}, "run_times": ["structure search with the learned potential PET-MAD and D3 (92 atoms): 153 s on 16 vCPUs (AMD EPYC).", "r²SCAN+rVV10 relaxation of a slab in our DFT code, 7 runs (32 to 92 atoms): 45 to 202 s each on 16 vCPUs (Intel Xeon).", "r²SCAN+rVV10 single point of a slab in our DFT code, 7 runs (32 to 92 atoms): 31 to 344 s each on 16 vCPUs (Intel Xeon)."]}